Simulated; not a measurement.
{"formula": "C17H19ClN2Ti", "space_group": "P-1", "property": "spin–orbit splittings at the band edges", "method": {"name": "r²SCAN with spin–orbit coupling", "program": "dft", "known_error": "In our tests on 11 semiconductors with no atom heavier than tellurium, r²SCAN's split-off energies were typically 5% under the measured ones (in Carrier and Wei, arXiv:cond-mat/0403409), while its gaps are usually too narrow, and its spin splittings have had only one test against measurement (Sakano et al., arXiv:1205.3005)."}, "notes": ["The bands, and so the gap, were made self-consistent with spin–orbit coupling, with no atom moved.", "The crystal has an inversion, which with time reversal keeps every level twofold, so no band's spins are split.", "Coordinates of k are in the reciprocal axes of the conventional cell."], "caution": "The crystal's structure or ground state is in some doubt; see the notes after the results.", "structure": {"cell": {"a": 8.325, "b": 9.892, "c": 10.166, "alpha": 98.31, "beta": 92.7, "gamma": 112.61}, "sites": [["N", "2i", 0.1078, 0.0741, 0.4201], ["N", "2i", 0.3428, 0.5987, 0.0163], ["H", "2i", -0.0608, 0.4394, 0.1824], ["H", "2i", -0.0211, 0.4988, 0.646], ["H", "2i", 0.0462, 0.7301, 0.0047], ["H", "2i", 0.0728, 0.2672, 0.2785], ["H", "2i", 0.086, 0.9993, 0.891], ["H", "2i", 0.1434, 0.5891, 0.2305], ["H", "2i", 0.2114, 0.798, 0.1396], ["H", "2i", 0.1222, 0.9182, 0.0842], ["H", "2i", 0.3152, 0.0977, 0.9074], ["H", "2i", 0.2532, 0.5681, 0.5862], ["H", "2i", 0.2722, 0.3888, 0.1173], ["H", "2i", 0.2065, -0.0283, 0.759], ["H", "2i", 0.2873, 0.4336, 0.4711], ["H", "2i", 0.3951, 0.0332, 0.3615], ["H", "2i", 0.449, 0.5399, 0.6041], ["H", "2i", 0.4907, 0.2933, 0.5633], ["H", "2i", 0.4065, 0.8472, 0.7989], ["H", "2i", 0.4212, 0.1224, 0.621], ["H", "2i", 0.4482, 0.711, 0.2692], ["Ti", "2i", 0.0094, 0.137, 0.5731], ["C", "2i", 0.0117, 0.5379, 0.2588], ["C", "2i", 0.0477, 0.2399, 0.8065], ["C", "2i", 0.0809, 0.3593, 0.7344], ["C", "2i", 0.0907, 0.8051, 0.1015], ["C", "2i", 0.1743, 0.1785, 0.7803], ["C", "2i", 0.1869, 0.2427, 0.2604], ["C", "2i", 0.1959, 0.055, 0.8373], ["C", "2i", 0.2192, 0.1411, 0.3307], ["C", "2i", 0.2288, 0.3725, 0.6648], ["C", "2i", 0.2868, 0.2608, 0.6925], ["C", "2i", 0.3078, 0.4837, 0.5769], ["C", "2i", 0.2968, 0.3097, 0.1701], ["C", "2i", 0.3678, 0.1098, 0.307], ["C", "2i", 0.4453, 0.2399, 0.6487], ["C", "2i", 0.4442, 0.2771, 0.148], ["C", "2i", 0.4395, 0.6531, 0.9424], ["C", "2i", 0.4785, 0.1765, 0.2171], ["Cl", "2i", 0.2054, 0.8013, 0.5178]], "relaxed_in": "r²SCAN+rVV10", "starting_structure": "a measured one from the Crystallography Open Database"}, "values": {"r²SCAN_gap_without_the_coupling_eV": 1.62, "r²SCAN_gap_with_the_coupling_eV": 1.62, "valence_top_at": "Γ", "conduction_bottom_at": "zone-boundary point k = (0.5, −0.5, 0.5)", "valence_spin_splitting_meV": 0, "valence_spin_splitting_coefficient_α_eV_Å": 0, "conduction_spin_splitting_meV": 0, "conduction_spin_splitting_coefficient_α_eV_Å": 0}, "ground_state": {"method": "r²SCAN+rVV10", "program": "dft", "energy_above_hull_meV_per_atom": 161, "magnetic_order": "none"}, "notes_on_the_results": {"notes": ["Without the coupling, neither edge is a threefold level that lies clear of the other bands, so no split-off energy is given.", "The remaining notes are on the crystal's structure and ground state.", "In our tests on crystals of molecules, so narrow a gap in r²SCAN+rVV10 was typically 25 to 40% narrower than HSE06's."]}, "run_times": {"this_property": ["r²SCAN single point, 2 runs (80 atoms): 13 s (18 k-points) and 32 s (60 k-points) on 16 vCPUs (Intel Xeon).", "r²SCAN single point with band energies, 2 runs (80 atoms, 18 k-points): 25 s (bands at 37 k-points) and 42 s (bands at 69 k-points) on 16 vCPUs (Intel Xeon).", "r²SCAN+SOC single point with band energies (80 atoms, 18 k-points, with a search for the band edges over many further k-points): 45 s on 16 vCPUs (Intel Xeon).", "Together these used 42 vCPU-minutes."]}}